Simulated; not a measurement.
{"fragment": "SiH2OC(CH3)(CHC(CH3)(O))", "formula": "SiC5H9O2", "face": "CoSi₂(111)", "about": "Part of a network of reactions for the thermal atomic layer deposition of CoSi2 on itself. The slab was cut from the crystal at rev-vdW-DF2's lattice (a = 5.349 Å), and is 10.7 Å thick, with its lowest 50% of atoms held and Si outermost. In rev-vdW-DF2 it had the lowest surface energy of 18 endings of 9 low-index faces that aren't polar, each in its smallest cell, at chemical potentials midway between those of the film's equilibria with its two neighbouring solids. In rev-vdW-DF2's tests of this slab with Cl, CO and an adatom, a finer k-mesh than the energies' moved an energy of adsorption by up to 0.02 eV (1.6%), a wider cell (where the site was the same) by 0.01 eV (1.2%), and more held layers by 0.09 eV (7.5%), where the percentages are of those energies' mean size.", "method": "Plane-wave PAW DFT. rev-vdW-DF2 made the structures and vibrations, from starts that learned potentials proposed, and r²SCAN+rVV10, optB88-vdW and RPBE are single points on those structures. optB88-vdW is close kin to rev-vdW-DF2, so their agreement shows little, and RPBE has no dispersion, so it binds large fragments too weakly. A star marks what is adsorbed. Each fragment is alone in its cell on a clean face, where a film that grows is crowded and rough. Energies are electronic, with no zero-point energy unless they say so. The slab is Co36Si72, with its lowest 54 atoms held, in a cell of 1.12 nm² by 27.5 Å, with a dipole correction. Its k-mesh is 2×2 shifted for structures and 3×3 shifted for energies, which are extrapolated from a Gaussian smearing of 0.2 eV. Each energy had a search for lower electronic states. rev-vdW-DF2's also tested for a magnet, and the other methods have spin only where it found one. Free molecules and solids were relaxed in rev-vdW-DF2 too, in cells and meshes of their own, and each method has one cutoff for them and the slab. Atoms count as bonded within 1.22 times the sum of their covalent radii plus 0.1 Å, and hollows of different stacking aren't told apart. Wavenumbers are with the slab held still, so by the reduced mass the stretch of a bond to one of its atoms is too low, by up to about half where that atom is much the lighter.", "search": "The learned potential PET-MAD relaxed 112 starts, which were made by docking it at random sites. It then tried 96 changes to the lowest. Another learned potential relaxed 144 more starts. DFT relaxed 5 of the proposed structures.", "known_errors": ["Against 9 binding energies of H, O and small molecules on Ru, Rh and Ir, derived from measurements, the mean absolute error was 0.33 eV (29% of the mean size) in rev-vdW-DF2, 0.49 (43%) in r²SCAN+rVV10, 0.33 (29%) in optB88-vdW and 0.29 (25%) in RPBE. In rev-vdW-DF2, all of them were too strong. RPBE's error is mostly that of NH₃ and two alkanes, which it binds too weakly or not at all. In rev-vdW-DF2, 7 differences between them of over 0.2 eV (0.61 on average) were 25% off, and 100% had the right sign. So rev-vdW-DF2 missed our pass mark (0.2 eV and 25%, with differences under 50% off and 85% right in sign). Trends between faces are barely tested. No measured case had a halogen, a precursor or a large ligand, or was on Mo or a compound.", "A random 75 early fragments were searched again, about three times as hard and from another seed. In rev-vdW-DF2 that found a state over 0.1 eV lower (3% of a mean formation energy) in 6 of them, by at most 0.8 eV. The larger ones among them had had about 50 to 65 starts on PET-MAD, where later ones have 112."], "first_starts_that_became_something_else_on_PET-MAD": {"SiHOC(CH3)(CHC(CH3)(O))* + H*": 4, "CH3CCHC(CH3)O* + SiH2O*": 4, "cyclo[C(CH3)CHC(CH3)OSiHO]* + H*": 3, "SiH2(C(CH3)(CHC(CH3)(O)))(O)*": 1, "others": 4}, "formation_energy_eV": {"reaction": "5 CH4(g) + 2 H2O(g) + SiH4(g) → SiH2OC(CH3)(CHC(CH3)(O))* + 9.5 H2(g)", "rev-vdW-DF2": 3.22, "r²SCAN+rVV10": 3.39, "optB88-vdW": 3.23, "RPBE": 5.97, "range": "2.75 eV, 70% of their mean size (0.17 eV without RPBE)", "signs": "agree"}, "in_rev-vdW-DF2": {"bonded": "O to 1 Si; C to 1 Co; C to 1 Si; Si to 1 Co and 2 Si; H to 1 Si", "bonds_to_the_slab_Å": {"O6–Si(s)": [1.73], "C7–Co(s)": [2.28], "C9–Si(s)": [1.94], "Si15–Co(s)": [2.2], "Si15–Si(s)": [2.54, 2.82], "H16–Si(s)": [1.65]}, "own_bonds_Å": {"C1–C5": 1.49, "C5–O6": 1.37, "C5–C7": 1.4, "C7–C9": 1.52, "C9–C10": 1.51, "C9–O14": 1.45, "O14–Si15": 1.66, "Si15–H16": 1.8, "Si15–H17": 1.49}, "bader_charge_e": -1.51, "bader_charges_e": {"C1": 0.02, "C5": 0.49, "O6": -1.31, "C7": -0.13, "C9": -0.1, "C10": 0.04, "O14": -1.31, "Si15": 1.91}, "work_function_eV": {"clean": 5.15, "with_it": 4.55}, "d_band_centre_of_the_bonded_atoms_when_clean_eV": -1.26, "largest_move_of_a_slab_atom_Å": 0.29, "poses_and_their_eV_above_it_on_the_structures_mesh": [["O to 1 Si; C to 1 Co; C to 1 Si; Si to 1 Co and 2 Si; H to 1 Si", 0.0], ["O to 1 Si; C to 1 Si; Si to 1 Co and 2 Si; H to 1 Si", 0.0], ["C to 1 Co and 1 Si; O to 1 Si; C to 1 Co; C to 1 Si; Si to 1 Co and 2 Si; H to 1 Si", 0.05], ["C to 1 Si (×2); O to 1 Si; C to 1 Co; Si to 1 Co and 1 Si; H to 1 Si", 0.08]], "structure_Å": "C1 0.00 0.00 2.56; H2 -0.55 0.94 2.64; H3 0.95 0.17 2.03; H4 0.26 -0.35 3.58; C5 -0.79 -1.10 1.93; O6 -0.07 -2.26 1.79; C7 -2.18 -1.01 1.79; H8 -2.57 -0.02 2.07; C9 -3.25 -2.07 1.92; C10 -2.86 -3.29 2.73; H11 -2.63 -2.98 3.77; H12 -3.69 -4.01 2.75; H13 -1.97 -3.78 2.31; O14 -4.40 -1.46 2.56; Si15 -5.61 -0.82 1.62; H16 -5.27 0.95 1.66; H17 -6.74 -0.59 2.56; Si(s) 0.30 -2.30 0.09; Co(s) -1.63 -1.00 -0.41; Si(s) -3.59 -2.29 0.02; Co(s) -5.48 -1.12 -0.56; Si(s) -5.41 1.15 0.03; Si(s) -7.40 -2.25 -0.03"}, "run_times": ["a search for a fragment's poses with the learned potential PET-MAD (125 atoms): 1,289 s on 16 vCPUs (Intel Xeon).", "relaxations with a learned potential, and not DFT (125 atoms): 33 s on one shared H100.", "rev-vdW-DF2 relaxation of a slab, 6 runs (108 to 125 atoms): 32 to 581 s each on 16 vCPUs (AMD EPYC).", "rev-vdW-DF2 single point on a slab, with a search for lower electronic states, 4 runs (108 to 125 atoms): 19 to 406 s each on 16 vCPUs (AMD EPYC).", "r²SCAN+rVV10 single point on a slab, with a search for lower electronic states, 2 runs (108 to 125 atoms): 115 to 276 s each on 16 vCPUs (AMD EPYC).", "optB88-vdW single point on a slab, with a search for lower electronic states, 2 runs (108 to 125 atoms): 45 to 66 s each on 16 vCPUs (AMD EPYC).", "RPBE single point on a slab, with a search for lower electronic states, 2 runs (108 to 125 atoms): 34 to 51 s each on 16 vCPUs (AMD EPYC).", "rev-vdW-DF2 force constants of an adsorbate by finite differences in the DFT code, 3 runs (125 atoms): 658 to 886 s each on 16 vCPUs (AMD EPYC)."]}